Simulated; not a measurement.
{"formula": "Sc3Ir2PdSn3", "space_group": "P-62m", "property": "Bader charges", "method": {"name": "r²SCAN, with Bader's analysis of the density", "program": "our DFT code", "known_error": "In our tests on over 100 crystals, our DFT code's and VASP's mean charges of an element differed by 0.01 e in the median, and by about 0.3 e at most, in perchlorates, where our DFT code's match a calculation with all the electrons."}, "notes": ["A Bader charge is not an oxidation state: in a salt it's usually smaller, and in an alloy it also counts how the atoms share the space.", "Our own script averages the atoms' charges, and gives any maximum of the density on a bond between two like atoms of a non-metal or metalloid to those atoms.", "Electrons between the atoms, as in an electride, count as an atom's unless the density has a maximum there.", "The values leave out spin–orbit coupling."], "values": {"mean_charges_e": {"Sc": 1.6, "Ir": -1.8, "Pd": -1.09, "Sn": -0.03}, "mean_basin_volumes_Å3": {"Sc": 10.8, "Ir": 26.0, "Pd": 20.3, "Sn": 21.3}}, "structure": {"cell": {"a": 7.629, "c": 3.343}, "sites": [["Sc", "3f", 0.3922, 0, 0], ["Ir", "2d", "1/3", "2/3", 0.5], ["Pd", "1a", 0, 0, 0], ["Sn", "3g", 0.7175, 0, 0.5]], "relaxed_in": "r²SCAN", "starting_structure": "a calculated one from the Open Quantum Materials Database"}, "ground_state": {"method": "r²SCAN", "program": "our DFT code", "energy_above_hull_meV_per_atom": 0, "magnetic_order": "none"}, "run_times": {"this_property": ["Our DFT code, r²SCAN single point with Bader charges (9 atoms, 735 k-points): 42 s on 4 vCPUs (AMD EPYC)."]}}